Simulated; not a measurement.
{"molecule": "YMe2", "what": "How dimethylyttrium ionises, takes up an electron and breaks into ions, in the gas", "formula": "C2H6Y", "ligands": {"Me": "methyl"}, "about": "Each species is calculated as one molecule in vacuum, in its lowest form found. Molecules are chosen to fill series, and some have never been made.", "series": ["The ions of MMe2, in the gas", "The ions of YX2, in the gas", "The ions of YMeₙ, in the gas", "Ions by the loss of Me from MMe2, in the gas", "Ions by the loss of X from YX2, in the gas", "Ions by the loss of Me from YMeₙ, in the gas"], "method": {"program": "PySCF 2.15.1, with density fitting. Our own code converges most of its orbitals, by direct minimisation, moves the atoms, and does some of its sums in a faster order.", "structures": "Relaxed in ωB97X-D3(BJ) and def2-TZVP (def2-SVP on C and H past 12 atoms), with core potentials beyond Kr, and with diffuse s and p functions for an anion. Differences of its forces gave the harmonic vibrations. Hirshfeld's charges and spins rest on spherical, spin-restricted Hartree–Fock atoms in their ground configurations, with fractional fillings.", "search": "A neutral's shapes, conformers and spins were searched with the learned potential OrbMol-v2, and then with DFT. Each ion was relaxed in its likely spins, first in def2-SVP, from the neutral's structure, from forms that the potential proposed and, with up to 8 atoms, from stretched and bent ones. It's the lowest form that any start reached, even if its bonds changed. Other isomers weren't searched for, and may lie lower.", "energies": "Differences of single points on those structures, with all electrons and scalar relativity (X2C), in x2c-TZVPPall with diffuse s, p and d functions (on H, x2c-TZVPall with a diffuse s). Each electronic state is the lowest found in ωB97X-D3(BJ), and the other methods start from it. Open shells are unrestricted, and so is a singlet where that was found to lower it. The main method is ωB97M-V, whose VV10 term is added after convergence, and B2GP-PLYP is a double hybrid. Each species has the spin that is lowest in ωB97M-V, unless all three other functionals put another lower. PBE0, and r²SCAN more so, tend to spread a hole or an extra electron too widely, which makes such ions too stable. An anion counts only if it holds its electron, in ωB97M-V and at its own structure, since the energy of one that doesn't depends on the basis.", "CCSD(T)": "On BHandHLYP's determinant of the same state, in x2c-QZVPPall with diffuse s to f functions (on H, x2c-TZVPPall with diffuse s and p). The empty orbitals are cut to the natural ones with fillings over about 10⁻⁴, and MP2 adds the rest. The valence is correlated, with the outer core of groups 1 to 12 and the filled d shell of groups 13 and 14. It isn't extrapolated to a complete basis.", "shared_terms": "Every method's value includes the same spin–orbit shift, from two-component X2C with Boettger's screening, in a split-valence basis, with 30% exact and 70% non-collinear Slater exchange, whose spin part is scaled where a transition metal's spin would otherwise change. In tests that scaling itself lowered a state by up to 0.14 eV (2% of an ionisation energy), and which states had it isn't recorded. The shift can also miss much of a degenerate level's lowering, which matters most in small radicals of heavy metals. Adiabatic values and thresholds are for 0 K, with the same unscaled zero-point energies. Vertical ones have none. An affinity is positive where the anion lies below the neutral.", "neutrals_whose_search_was_refined_in_PBE0-D3(BJ)_in_dft": ["YMe2", "CH3"]}, "checks_against_measurements": ["On 24 measured vertical ionisation energies of transition metals' compounds (d⁰ and d¹⁰ halides and oxides, metallocenes and two carbonyls), ωB97M-V is off by a mean of 0.22 eV (2.3%), which passes the limit of 5% that was set beforehand, as do its trends. It had no case like this one, so this counts as unchecked.", "On 23 measured adiabatic ionisation energies of transition metals' compounds (small oxides, carbonyls, Cp compounds and three monofluorides), ωB97M-V is off by a mean of 0.22 eV (2.9%), which passes the limit of 5% that was set beforehand, as do its trends. It had no case like this one, so this counts as unchecked.", "On 36 measured adiabatic electron affinities of transition metals' compounds (mostly oxides and carbonyls, with only two halides), ωB97M-V is off by a mean of 0.20 eV (9.8%), which passes the limit of 12% that was set beforehand, as do its trends. It had no case like this one, so this counts as unchecked.", "On 14 measured vertical detachment energies (two thirds of them of metal halides' closed-shell anions), ωB97M-V is off by a mean of 0.13 eV (2.7%), but that is too few to judge. It gave no value for 1 more. Its mean signed error is -2.0%, and its largest is 0.22 eV. Its differences between related molecules are 17% off, and 5 of the 5 that are clearly not zero have the right sign. The other methods' mean errors are PBE0-D3(BJ) 11.1% on 14, r²SCAN-D4 15.0% on 14, B2GP-PLYP-D3(BJ) 5.4% on 14, CCSD(T) 1.2% on 14.", "On 16 measured thresholds of dissociative ionisation (of halomethanes, three hydrides and three carbonyls), ωB97M-V is off by a mean of 0.25 eV (2.1%), which passes the limit of 3% that was set beforehand, as do its trends. It had no case like this one, so this counts as unchecked.", "Vertical affinities and the other thresholds have no check of their own."], "check_of_the_search": "120 of these molecules, of up to 25 atoms, were drawn at random and calculated again from other starts, with twice the search. Of 63 main-group ones, 59 kept their ionisation energies and adiabatic affinity within 0.05 eV (about 0.5% of an ionisation energy), and in 1 a value changed by over 0.2 eV or only one search found the ion. Of 57 with a transition metal, 54 kept their ionisation energies and adiabatic affinity within 0.05 eV (about 0.5% of an ionisation energy), and in none a value changed by over 0.2 eV or only one search found the ion.", "check_in_a_second_code": "Psi4 1.11 repeated ωB97M-V's single points for 56 small molecules drawn at random, from its own first guess and with no search for the electronic state. Of 99 adiabatic ionisation energies and affinities, 88 agree within 0.02 eV (about 0.2% of an ionisation energy, or 1% of an affinity), and 9 differ by over 0.1 eV. In 8 of those Psi4's total energies are the higher, as they would be if it stopped in a higher state. The median difference is 0.3 meV. ", "ionisation": {"vertical_ionisation_energy": {"eV": {"ωB97M-V": 5.75, "PBE0-D3(BJ)": 5.81, "r²SCAN-D4": 5.8, "B2GP-PLYP-D3(BJ)": 5.81, "CCSD(T)": 5.84}, "agreement": "They agree on its sign, and span 0.09 eV (2% of ωB97M-V's).", "of_which_eV": {"spin–orbit": 0.0}}, "adiabatic_ionisation_energy": {"eV": {"ωB97M-V": 5.68, "PBE0-D3(BJ)": 5.73, "r²SCAN-D4": 5.71, "B2GP-PLYP-D3(BJ)": 5.75, "CCSD(T)": 5.78}, "agreement": "They agree on its sign, and span 0.10 eV (2% of ωB97M-V's).", "of_which_eV": {"zero-point": 0.03, "spin–orbit": 0.0}}, "the_ion's_relaxation_from_the_neutral's_structure_in_ωB97M-V_eV": -0.1, "the_orbital_that_is_emptied_in_ωB97M-V": {"percent_on": {"Y 5s": 60, "Y 4d": 23, "beyond the free atoms' filled and partly filled shells": 14}, "rms_radius_Å": 2.1, "without_that_electron_it_is_a": "singlet"}}, "attachment": {"vertical_electron_affinity": {"eV": {"ωB97M-V": 0.84, "PBE0-D3(BJ)": 0.76, "r²SCAN-D4": 0.68, "B2GP-PLYP-D3(BJ)": 0.85, "CCSD(T)": 1.07}, "agreement": "They agree on its sign, and span 0.39 eV (46% of ωB97M-V's).", "of_which_eV": {"spin–orbit": 0.0}}, "adiabatic_electron_affinity": {"eV": {"ωB97M-V": 0.9, "PBE0-D3(BJ)": 0.81, "r²SCAN-D4": 0.72, "B2GP-PLYP-D3(BJ)": 0.91, "CCSD(T)": 1.13}, "agreement": "They agree on its sign, and span 0.41 eV (46% of ωB97M-V's).", "of_which_eV": {"zero-point": 0.04, "spin–orbit": 0.0}}, "anion's_vertical_detachment_energy": {"eV": {"ωB97M-V": 0.89, "PBE0-D3(BJ)": 0.8, "r²SCAN-D4": 0.72, "B2GP-PLYP-D3(BJ)": 0.89, "CCSD(T)": 1.11}, "agreement": "They agree on its sign, and span 0.39 eV (44% of ωB97M-V's).", "of_which_eV": {"spin–orbit": 0.0}}, "the_ion's_relaxation_from_the_neutral's_structure_in_ωB97M-V_eV": -0.02, "the_extra_electron's_orbital_in_the_relaxed_anion_in_ωB97M-V": {"percent_on": {"Y 5s": 61, "Y 4d": 16, "beyond the free atoms' filled and partly filled shells": 18}, "rms_radius_Å": 2.7, "without_that_electron_it_is_a": "doublet"}}, "breaking": {"a_threshold_is": "The least energy that an electron has to bring, for two parts at rest in their lowest forms. An ion can appear later than that, since no barrier or rate of breaking is calculated, and attachment happens only at the molecule's resonances, which aren't calculated either. A negative threshold means that the step gives out energy. To break a bond into neutrals or an ion pair, an electron usually has to excite the molecule first, which can take several eV more than the energy given. Only the breaks that are listed were calculated, and another, such as one within a ligand or the loss of H2 or HX, may need less.", "breaks": [{"parts": [{"species": "YMe", "name": "methylyttrium", "spins": {"YMe": "singlet", "YMe⁺": "doublet"}, "in_ωB97M-V_eV": {"adiabatic ionisation energy": 6.17}, "notes": ["The lowest form found of YMe⁻ doesn't hold its electron in ωB97M-V."]}, {"species": "CH3", "name": "methyl radical", "spins": {"CH3": "doublet", "CH3⁺": "singlet", "CH3⁻": "singlet"}, "in_ωB97M-V_eV": {"adiabatic ionisation energy": 9.74, "adiabatic electron affinity": 0.05}}], "thresholds": [{"bond dissociation energy at 0 K": "YMe2 → YMe + CH3", "eV": {"ωB97M-V": 2.33, "PBE0-D3(BJ)": 2.53, "r²SCAN-D4": 2.63, "B2GP-PLYP-D3(BJ)": 2.32, "CCSD(T)": 2.24}, "agreement": "They agree on its sign, and span 0.39 eV (17% of ωB97M-V's).", "of_which_eV": {"zero-point": -0.11, "spin–orbit": 0.0}}, {"dissociative ionisation": "e⁻ + YMe2 → YMe⁺ + CH3 + 2 e⁻", "eV": {"ωB97M-V": 8.5, "PBE0-D3(BJ)": 8.49, "r²SCAN-D4": 8.43, "B2GP-PLYP-D3(BJ)": 8.4, "CCSD(T)": 8.46}, "agreement": "They agree on its sign, and span 0.10 eV (1% of ωB97M-V's).", "of_which_eV": {"zero-point": -0.1, "spin–orbit": 0.0}, "dissociation_energy_of_YMe2⁺_into_these_in_ωB97M-V_eV": 2.82}, {"dissociative ionisation": "e⁻ + YMe2 → YMe + CH3⁺ + 2 e⁻", "eV": {"ωB97M-V": 12.06, "PBE0-D3(BJ)": 12.53, "r²SCAN-D4": 12.78, "B2GP-PLYP-D3(BJ)": 12.1, "CCSD(T)": 12.05}, "agreement": "They agree on its sign, and span 0.73 eV (6% of ωB97M-V's).", "of_which_eV": {"zero-point": -0.07, "spin–orbit": 0.0}, "dissociation_energy_of_YMe2⁺_into_these_in_ωB97M-V_eV": 6.38}, {"dissociative attachment": "e⁻ + YMe2 → YMe + CH3⁻", "eV": {"ωB97M-V": 2.27, "PBE0-D3(BJ)": 2.61, "r²SCAN-D4": 2.76, "B2GP-PLYP-D3(BJ)": 2.37, "CCSD(T)": 2.19}, "agreement": "They agree on its sign, and span 0.57 eV (25% of ωB97M-V's).", "of_which_eV": {"zero-point": -0.14, "spin–orbit": 0.0}, "dissociation_energy_of_YMe2⁻_into_these_in_ωB97M-V_eV": 3.17}, {"ion pair": "e⁻ + YMe2 → YMe⁺ + CH3⁻ + e⁻", "eV": {"ωB97M-V": 8.45, "PBE0-D3(BJ)": 8.57, "r²SCAN-D4": 8.56, "B2GP-PLYP-D3(BJ)": 8.45, "CCSD(T)": 8.41}, "agreement": "They agree on its sign, and span 0.16 eV (2% of ωB97M-V's).", "of_which_eV": {"zero-point": -0.13, "spin–orbit": 0.0}}]}], "notes": ["In ωB97M-V the lowest dissociative ionisation here is e⁻ + YMe2 → YMe⁺ + CH3 + 2 e⁻, at 8.50 eV. It's the lowest in the other methods too."]}, "structures": [{"species": "YMe2", "spin": "doublet", "⟨S²⟩_in_ωB97M-V": 0.75, "in_ωB97X-D3(BJ)": {"parts": [{"part": "Y", "count": 1, "Hirshfeld_charge_e": 0.63, "Hirshfeld_spin": 0.94}, {"part": "Me", "count": 2, "distances_Å": {"Y–C": 2.327}, "Hirshfeld_charge_e": -0.31, "Hirshfeld_spin": 0.03}], "angles_degrees": {"C–Y–C": [114]}, "zero_point_energy_eV": 1.809, "atoms_Å": "Y 0.000 0.000 0.000; C -0.279 0.380 -2.279; H -1.330 0.490 -2.581; H 0.237 1.294 -2.611; H 0.134 -0.441 -2.887; C -1.992 -0.075 1.202; H -2.129 -1.042 1.711; H -2.887 0.080 0.584; H -2.024 0.692 1.992"}}, {"species": "YMe2⁺", "spin": "singlet", "spins_relaxed": ["singlet", "triplet"], "starts_relaxed": {"by the learned potential": 18, "by DFT": 3}, "in_ωB97X-D3(BJ)": {"parts": [{"part": "Y", "count": 1, "Hirshfeld_charge_e": 1.33}, {"part": "Me", "count": 2, "distances_Å": {"Y–C": 2.255}, "Hirshfeld_charge_e": -0.17}], "angles_degrees": {"C–Y–C": [105]}, "zero_point_energy_eV": 1.84, "atoms_Å": "Y 0.000 0.000 0.000; C -0.349 -0.337 -2.202; H -1.035 0.412 -2.627; H 0.561 -0.307 -2.818; H -0.825 -1.311 -2.384; C -1.828 -0.860 1.002; H -1.714 -1.932 1.223; H -2.711 -0.780 0.352; H -2.089 -0.377 1.955"}}, {"species": "YMe2⁻", "spin": "singlet", "spins_relaxed": ["singlet", "triplet"], "electronic_energies_of_other_low_spins_over_this_one_eV": {"triplet": {"ωB97M-V": 0.76, "PBE0-D3(BJ)": 0.42, "r²SCAN-D4": 0.29, "B2GP-PLYP-D3(BJ)": 0.61}}, "starts_relaxed": {"by the learned potential": 28, "by DFT": 4}, "in_ωB97X-D3(BJ)": {"parts": [{"part": "Y", "count": 1, "Hirshfeld_charge_e": -0.11}, {"part": "Me", "count": 2, "distances_Å": {"Y–C": 2.372}, "Hirshfeld_charge_e": -0.44}], "angles_degrees": {"C–Y–C": [116]}, "zero_point_energy_eV": 1.769, "atoms_Å": "Y 0.000 0.000 0.000; C -0.241 0.398 -2.326; H -1.268 0.521 -2.700; H 0.317 1.307 -2.609; H 0.211 -0.437 -2.891; C -2.015 -0.056 1.250; H -2.106 -1.030 1.761; H -2.947 0.098 0.685; H -1.986 0.713 2.041"}}], "run_times": ["ωB97X-D3(BJ) relaxations of a neutral species, with its vibrations, and its single points in four functionals and with spin–orbit coupling, and its ions at that structure, its Hartree–Fock orbitals and its dipole in small fields, in PySCF, 3 runs (4 to 9 atoms): 35 to 802 s each on 4 vCPUs (AMD EPYC).", "CCSD(T) in a quadruple-zeta basis, in PySCF, 3 runs (9 atoms): 57 to 246 s each on 8 vCPUs (AMD EPYC, Intel Xeon).", "search over the ions' shapes, conformers and spins, with the learned potential OrbMol-v2, 3 runs (4 to 9 atoms): 12 to 26 s each on 4 vCPUs (AMD EPYC).", "ωB97X-D3(BJ) relaxations of a cation, with its vibrations, and its single points in four functionals and with spin–orbit coupling, in PySCF, 3 runs (4 to 9 atoms): 17 to 245 s each on 4 vCPUs (AMD EPYC, Intel Xeon).", "ωB97X-D3(BJ) relaxations of an anion, with its vibrations, and its single points in four functionals and with spin–orbit coupling, in PySCF, 2 runs (4 to 9 atoms): 29 to 561 s each on 4 vCPUs (AMD EPYC).", "search over shapes, conformers and spins, with the learned potential OrbMol-v2 (5 atoms): 15 s on 4 vCPUs (Intel Xeon).", "CCSD(T) in a quadruple-zeta basis, in PySCF, 5 runs (4 to 5 atoms): 9 to 61 s each on 4 vCPUs (AMD EPYC, Intel Xeon).", "ωB97X-D3(BJ) relaxations of an anion, in PySCF (5 atoms): 198 s on 4 vCPUs (Intel Xeon)."]}